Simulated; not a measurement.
{"formula": "Co2IrSb6", "space_group": "P-31m", "property": "electric field gradients and quadrupole couplings", "method": {"name": "r²SCAN", "program": "dft", "known_error": "These runs use's own PAW data, which differ from the ground state's."}, "notes": ["The gradients are for atoms at rest. Vzz is the tensor's principal value of largest size. A coupling is the size of eQVzz/h, for the isotope's tabulated quadrupole moment Q (Stone, IAEA, INDC(NDS)-0833, 2021).", "Spin–orbit coupling is left out, which can move the gradients at and beside Ir and Sb. In our tests it moved some heavy elements' by next to nothing, and Bi's in Bi₂Se₃ by over half.", "The remaining notes are on the crystal's structure and ground state.", "r²SCAN puts the magnetic metals Cr, Fe and Co too low in energy beside many of their compounds, so one that has been made can seem unstable, most of all where that element is among its competing phases."], "caution": "Some of these results are doubtful; see the notes after them.", "structure": {"cell": {"a": 6.599, "c": 5.137}, "sites": [["Co", "2c", "1/3", "2/3", 0], ["Ir", "1b", 0, 0, 0.5], ["Sb", "6k", 0.3483, 0, 0.2496]], "relaxed_in": "r²SCAN", "starting_structure": "a calculated one from the Alexandria database"}, "values": {"sites": {"Co": {"Vzz_1e21_V_per_m2": 2.12, "asymmetry": 0.0, "isotope": "59Co", "quadrupole_coupling_size_MHz": 21.6, "highest_NQR_line_MHz": 4.62}, "Ir": {"Vzz_1e21_V_per_m2": -2.04, "asymmetry": 0.0, "Vzz_axis": "along c", "isotope": "191Ir", "quadrupole_coupling_size_MHz": 40.2, "highest_NQR_line_MHz": 20.1}, "Sb": {"Vzz_1e21_V_per_m2": 27.9, "asymmetry": 0.26, "isotope": "121Sb", "quadrupole_coupling_size_MHz": 366, "highest_NQR_line_MHz": 108}}}, "ground_state": {"method": "r²SCAN", "program": "dft", "energy_above_hull_meV_per_atom": 139, "magnetic_order": "none"}, "notes_on_the_results": {"notes": ["By Löwdin's projections in the DFT code, Ir's d orbitals hold 8.19 electrons, and dxy + dx²−y² − (dxz + dyz)/2 − dz² is −0.04, with z along the axis of Vzz. These counts move charge from anions to cations, so they compare only between sites with like neighbours, and to about 0.03 electron. A positive imbalance makes Vzz more positive, but uneven p orbitals, which aren't counted, often outweigh it.", "The gradient at Ir is less sure than the known error says.", "At Co and Sb, a coarser mesh of k-points may change the gradient by up to a quarter, or by 0.04 × 10²¹ V/m² where it is small."]}, "run_times": {"this_property": ["r²SCAN single point with electric field gradients (9 atoms, 2,058 k-points): 2.1 min on 4 vCPUs (Intel Xeon).", "r²SCAN single point with electric field gradients on a coarser k-mesh as a check (9 atoms, 1,300 k-points): 99 s on 4 vCPUs (Intel Xeon).", "r²SCAN single point (9 atoms, 640 k-points): 66 s on 4 vCPUs (Intel Xeon).", "Together these used 20 vCPU-minutes."]}}